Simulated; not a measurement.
{"formula": "Rb3LuP2S8", "space_group": "P2_1", "property": "relaxed structure and formation energy", "method": {"name": "r²SCAN+rVV10", "program": "dft"}, "notes": ["A learned potential took the relaxation's first steps, and DFT finished it. No distortion of lower symmetry was looked for, except any that an order of spins or orbitals brings, so the crystal may be unstable against one.", "The hull is built from a list of measured and predicted phases of these elements, in the same method. Most of those were relaxed by a learned potential and then loosely by DFT, which in a few left the potential's cell as it was.", "A label such as Rb1 counts that element's sites, in the structure's order.", "Our list of phases has no other structure of this formula, so none was compared.", "The gap in r²SCAN+rVV10 is typically 20 to 30% too narrow, by our tests."], "values": {"formation_energy_eV_per_atom": -1.241, "energy_above_hull_meV_per_atom": 0, "cohesive_energy_eV_per_atom": 4.01, "band_gap_eV": 2.43, "gap_is_direct": false, "least_direct_gap_eV": 2.45, "density_g_per_cm3": 3.44, "volume_Å3_per_atom": 25.85, "magnetic_order": "none", "dimensions_of_bonding": 3, "is_polar": true, "nearest_neighbours_Å": {"P–S": 2.01, "Lu–S": 2.7, "Rb–S": 3.25}, "neighbours": {"Rb1": "9 S at 3.25 to 3.65 Å", "Rb2": "11 S at 3.28 to 4.17 Å", "Rb3": "10 S at 3.36 to 4.15 Å [1 more S at 4.75 Å]", "Lu": "7 S at 2.70 to 2.99 Å and 1 P at 3.16 Å [1 more P at 3.43 Å]", "P1": "4 S at 2.01 to 2.07 Å and 1 Lu at 3.16 Å", "P2": "4 S at 2.03 to 2.06 Å", "S1": "1 P at 2.01 Å and 5 Rb at 3.36 to 3.47 Å", "S2": "1 P at 2.07 Å, 1 Lu at 2.70 Å and 3 Rb (1 at 3.32, 1 at 3.42 and 1 at 3.54 Å)", "S3": "1 P at 2.06 Å, 1 Lu at 2.75 Å and 4 Rb (1 at 3.43, 2 at 3.51 and 1 at 4.12 Å)", "S4 and S6": "1 P at 2.04 to 2.05 Å, 1 Lu at 2.75 to 2.76 Å and 4 Rb at 3.48 to 3.94 Å", "S5": "1 P at 2.03 Å and 4 Rb at 3.25 to 3.38 Å", "S7": "1 P at 2.03 Å, 1 Lu at 2.81 Å and 4 Rb at 3.44 to 4.15 Å", "S8": "1 P at 2.06 Å, 2 Lu at 2.74 and 2.99 Å and 1 Rb at 3.28 Å"}, "shortest_distances_of_other_pairs_Å": {"Rb–P": 3.64}, "lowest_mixture_of_other_formulas": [{"formula": "Rb2LuP2S7", "space_group": "C2", "share_of_atoms": 0.623, "formation_energy_eV_per_atom": -1.196, "structure_is_by_analogy": true}, {"formula": "Rb4P2S9", "space_group": "C2/c", "share_of_atoms": 0.195, "formation_energy_eV_per_atom": -0.937, "structure_is_by_analogy": true}, {"formula": "Rb3PS4", "space_group": "Pnma", "share_of_atoms": 0.104, "formation_energy_eV_per_atom": -1.205, "structure_is_from": "the Materials Project"}, {"formula": "RbLuS2", "space_group": "R-3m", "share_of_atoms": 0.078, "formation_energy_eV_per_atom": -2.129, "structure_is_from": "the Materials Project"}], "energy_above_that_mixture_meV_per_atom": -22}, "structure": {"cell": {"a": 9.257, "b": 6.679, "c": 11.706, "beta": 90.5}, "sites": [["Rb", "2a", 0.09, 0, 0.1571], ["Rb", "2a", 0.1226, 0.4995, 0.4002], ["Rb", "2a", 0.3554, 0.4991, 0.9375], ["Lu", "2a", 0.3933, 0.0193, 0.6397], ["P", "2a", 0.149, -0.0014, 0.8259], ["P", "2a", 0.4069, 0.9821, 0.348], ["S", "2a", 0.0523, 0.4939, 0.1104], ["S", "2a", 0.1783, 0.2476, 0.7234], ["S", "2a", 0.1835, 0.7625, 0.7156], ["S", "2a", 0.2242, 0.9949, 0.4461], ["S", "2a", 0.311, -0.0021, 0.9433], ["S", "2a", 0.4015, 0.7386, 0.2428], ["S", "2a", 0.4242, 0.2379, 0.2547], ["S", "2a", 0.4276, 0.4268, 0.5382]], "relaxed_in": "r²SCAN+rVV10", "before_relaxation": {"source": "a guess, made by putting other elements into another crystal's structure, and relaxing or resizing it with learned potentials", "space_group": "P2_1", "cell": {"a": 9.534, "b": 6.702, "c": 11.808, "beta": 90.62}, "sites": [["Rb", "2a", 0.0897, 0, 0.1575], ["Rb", "2a", 0.1248, 0.4969, 0.4015], ["Rb", "2a", 0.3543, 0.5008, 0.9379], ["Lu", "2a", 0.3908, 0.017, 0.6385], ["P", "2a", 0.1497, 0.0012, 0.8224], ["P", "2a", 0.4123, 0.9802, 0.3474], ["S", "2a", 0.0472, 0.4962, 0.1168], ["S", "2a", 0.1812, 0.2478, 0.7204], ["S", "2a", 0.184, 0.7663, 0.713], ["S", "2a", 0.2332, 0.9929, 0.4426], ["S", "2a", 0.3042, 0, 0.9414], ["S", "2a", 0.41, 0.7371, 0.2434], ["S", "2a", 0.4302, 0.2358, 0.2558], ["S", "2a", 0.4301, 0.4245, 0.5368]]}}, "notes_on_the_results": {"notes": ["Through its 7 S, Lu shares edges with 3 P, and corners with 2 Lu and 1 P. Through its 4 S, P1 shares an edge with 1 Lu. Through its 4 S, P2 shares edges with 2 Lu, and a corner with 1 Lu. That count leaves out Rb.", "The formation energy is relative to bcc Rb, hcp Lu (ferromagnetic in r²SCAN+rVV10, unlike the real metal; the moments lower that metal by about 25 meV per Lu atom), black P (measured enthalpies usually start from red P or else from white P, which lies higher) and orthorhombic S₈.", "The relaxed crystal is itself among the listed phases, one built by analogy with a form of Rb₃SmP₂S₈.", "No moments survive from a start with parallel spins.", "The band gap is indirect, from the zone-boundary point k = (0.5, 0, 0) to Γ. The least direct gap lies at Γ. Here k is in the reciprocal axes of the conventional cell."], "on_the_method": {"known_error": "On compounds with a large volume per atom in our tests, it missed measured formation enthalpies by 0.06 eV per atom and volumes by 1.7% on average. Its competing phases and elements may have used any of our builds. Put on one zero, their energies agreed within 0.13 meV per atom in nine of ten, but about one magnetic run in fifty ended in another state."}}, "run_times": {"relaxation_and_ground_state": ["The learned potential PET-MAD, first guess at the structure, which DFT may not use (28 atoms): 22 s on 4 vCPUs (Intel Xeon).", "r²SCAN+rVV10 single point, 2 runs (28 atoms): 13 s (12 k-points, spin-polarised) and 40 s (60 k-points) on 16 vCPUs (Intel Xeon).", "r²SCAN+rVV10 relaxation (28 atoms, 12 k-points, 6 steps): 25 s on 16 vCPUs (Intel Xeon).", "r²SCAN+rVV10 single point with band energies, 2 runs (28 atoms, 18 k-points): 20 s (bands at 10 k-points) and 54 s (bands at 59 k-points) on 16 vCPUs (Intel Xeon).", "Together these used 42 vCPU-minutes."]}}